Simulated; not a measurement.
{"formula": "Co2Ge", "space_group": "Pnma", "property": "relaxed structure and formation energy", "method": {"name": "r²SCAN", "program": "dft", "known_error": "On magnetic metals in our tests, it missed measured formation enthalpies by 0.08 eV per atom and volumes by 2% on average."}, "notes": ["A learned potential took the relaxation's first steps, and DFT finished it. No distortion of lower symmetry was looked for, except any that an order of spins or orbitals brings, so the crystal may be unstable against one.", "The hull is built from a list of measured and predicted phases of these elements, in the same method. Most of those were relaxed by a learned potential and then loosely by DFT, which in a few left the potential's cell as it was.", "In our tests the cohesive energies of 22 transition metals missed by 0.4 eV per atom on average, and a compound carries its elements' errors in proportion.", "The states at the Fermi level are averaged over about 0.1 eV.", "A label such as Co1 counts that element's sites, in the structure's order.", "The formation energy is relative to ferromagnetic fcc Co (lower in r²SCAN than its usual form) and diamond Ge.", "r²SCAN puts the magnetic metals Cr, Fe and Co too low in energy beside many of their compounds, so one that has been made can seem unstable, most of all where that element is among its competing phases. In our tests, the formation energies of CoSb, Co₂P, Zr₂Co, HfCo₂, FeGe, FeSi and Cr₃Si lay about 0.1 to 0.2 eV per atom above measured ones, but those of Pt's alloys with Cr or Fe (CrPt₃, FePt, FePt₃ and Fe₃Pt) lay about as far below.", "r²SCAN can give a metal moments that are too large, or that the real one lacks, and can choose the wrong order."], "values": {"formation_energy_eV_per_atom": 0.012, "energy_above_hull_meV_per_atom": 81, "cohesive_energy_eV_per_atom": 4.43, "band_gap_eV": 0.0, "states_at_fermi_level_per_eV_per_atom": 0.58, "unenhanced_sommerfeld_coefficient_mJ_per_K2_per_mol_of_atoms": 1.36, "density_g_per_cm3": 9.3, "volume_Å3_per_atom": 11.34, "magnetic_order": "ferromagnetic", "kind_of_order_is_decided_in_this_method": true, "net_moment_μB_per_formula_unit": 1.7, "dimensions_of_bonding": 3, "is_polar": false, "nearest_neighbours_Å": {"Co–Ge": 2.33}, "neighbours": {"Co1": "5 Ge (2 at 2.41, 1 at 2.49 and 2 at 2.61 Å) and 8 Co (3 at 2.52, 4 at 2.66 and 1 at 2.73 Å)", "Co2": "5 Ge at 2.33 to 2.66 Å and 8 Co (1 at 2.52, 4 at 2.66 and 3 at 2.73 Å)", "Ge": "10 Co at 2.33 to 2.66 Å"}, "shortest_distances_of_other_pairs_Å": {"Ge–Ge": 3.16}, "lowest_mixture_of_other_formulas": [{"formula": "CoGe", "space_group": "Pnma", "share_of_atoms": 0.667, "formation_energy_eV_per_atom": -0.104, "structure_is_by_analogy": true}, {"formula": "Co", "share_of_atoms": 0.333}], "energy_above_that_mixture_meV_per_atom": 81}, "measured": ["Measured on Co2Ge (hexagonal, P63/mmc): band gap 0 eV (metallic, no gap).", "Measured on Co2Ge (hexagonal, P63/mmc): density 8.91 g/cm³.", "Measured on Co2Ge (hexagonal, P63/mmc): density 8.91 g/cm³ (theoretical)."], "structure": {"cell": {"a": 4.988, "b": 3.819, "c": 7.144}, "sites": [["Co", "4c", 0.0365, 0.25, 0.2236], ["Co", "4c", 0.1743, 0.25, 0.5624], ["Ge", "4c", 0.2033, 0.25, 0.8954]], "relaxed_in": "r²SCAN", "before_relaxation": {"source": "a calculated one from the Materials Project", "space_group": "Pnma", "cell": {"a": 4.988, "b": 3.816, "c": 7.144}, "sites": [["Co", "4c", 0.0375, 0.25, 0.2236], ["Co", "4c", 0.1742, 0.25, 0.5625], ["Ge", "4c", 0.2037, 0.25, 0.895]]}}, "notes_on_the_results": {"notes": ["Learned potentials relaxed some other structures of this formula and put them higher, and DFT didn't calculate them. The nearest is in space group P6_3/mmc, and is estimated to lie about 65 meV per atom higher.", "The relaxed crystal is itself among the listed phases, one from the Materials Project, and the Materials Project or the COD lists a sample in its space group."]}, "run_times": {"relaxation_and_ground_state": ["r²SCAN single point, 6 runs (12 atoms): from 30 s (300 k-points, light settings) to 2.0 min (300 k-points, spin-polarised, light settings) on 4 vCPUs, summing to 7.9 min.", "r²SCAN single point, 16 runs (spin-polarised): from 18 s (12 atoms, 300 k-points, light settings) to 15 min (24 atoms, 200 k-points, light settings) on 16 vCPUs, summing to 50 min.", "r²SCAN relaxation, 3 runs (spin-polarised): from 1.7 min (12 atoms, 280 k-points, 6 steps) to 6.0 min (24 atoms, 144 k-points, 7 steps) on 16 vCPUs, summing to 12 min.", "r²SCAN single point with band energies (12 atoms, 640 k-points, bands at 290 k-points, spin-polarised): 80 s on 16 vCPUs (Intel Xeon).", "Together these used 17 vCPU-hours."]}}